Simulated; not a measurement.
{"formula": "PuPdSn", "space_group": "P6_3/mmc", "property": "relaxed structure and formation energy", "method": {"name": "r²SCAN", "program": "dft", "known_error": "On compounds of Pa to Cm in our tests, with or without rVV10, it missed over 50 measured formation enthalpies by 0.07 to 0.08 eV per atom and 147 volumes by 2.2% on average."}, "notes": ["A learned potential took the relaxation's first steps, and DFT finished it. No distortion of lower symmetry was looked for, except any that an order of spins or orbitals brings, so the crystal may be unstable against one.", "The values with spin–orbit coupling rest on a further run, with no atom moved and the spins started along c. All the others leave it out. With Pa to Cm we haven't tested the coupling's effect on the formation energy against measurement, and it can differ much between functionals and between programs.", "The hull is built from a list of measured and predicted phases of these elements, in the same method. Most of those were relaxed by a learned potential and then loosely by DFT, which in a few left the potential's cell as it was.", "In our tests the cohesive energies of 22 transition metals missed by 0.4 eV per atom on average, and a compound carries its elements' errors in proportion.", "In our tests the cohesive energies of Th to Cm missed by up to 1 eV per atom.", "The density takes Pu's mass number as 244.", "The states at the Fermi level are averaged over about 0.1 eV.", "r²SCAN puts grey tin, the reference for Sn, about 0.1 eV per atom too far below white tin, the metal (against the real difference in Mehl et al., arXiv:2010.07168). So a metal's formation energy can be about 0.1 eV too high for each Sn atom, as our fit to measured intermetallics also finds, with a wide scatter. That changes its energy above the hull only where elemental Sn is a competing phase.", "A partly filled 5f shell has several states in r²SCAN, and a calculation can end in one that is up to 0.1 eV per atom above the lowest, with another gap and another ranking of the magnetic orders. In our tests, r²SCAN's volumes for metals with moments on plutonium ran from 6% too small to 10% too large.", "The moments on plutonium are the spins alone, without the orbital moment, which opposes the spin and is usually as large or larger. The real moments on plutonium, and their order, may be quite different, and in many such metals they vanish. With five 5f electrons plutonium's real moment is about 1 μB at most, and with six it is zero, so a larger spin here doesn't mean a larger real moment.", "Plutonium has no stable isotope, so this crystal is radioactive.", "DFT can miss strong correlation in the 5f bands of plutonium, so the real states at the Fermi level may be quite different.", "r²SCAN can give a metal moments that are too large, or that the real one lacks, and can choose the wrong order."], "caution": "Some of these results are doubtful; see the notes after them.", "structure": {"cell": {"a": 4.941, "c": 6.076}, "sites": [["Pu", "2a", 0, 0, 0], ["Pd", "2c", "1/3", "2/3", 0.25], ["Sn", "2d", "1/3", "2/3", 0.75]], "relaxed_in": "r²SCAN", "before_relaxation": {"source": "a calculated one from the Open Quantum Materials Database", "space_group": "P6_3/mmc", "cell": {"a": 4.972, "c": 5.917}, "sites": [["Pu", "2a", 0, 0, 0], ["Pd", "2c", "1/3", "2/3", 0.25], ["Sn", "2d", "1/3", "2/3", 0.75]]}}, "values": {"formation_energy_eV_per_atom": -0.709, "energy_above_hull_meV_per_atom": 40, "cohesive_energy_eV_per_atom": 4.24, "band_gap_eV": 0.0, "states_at_fermi_level_per_eV_per_atom": 0.59, "unenhanced_sommerfeld_coefficient_mJ_per_K2_per_mol_of_atoms": 1.4, "density_g_per_cm3": 12.13, "volume_Å3_per_atom": 21.41, "magnetic_order": "antiferromagnetic", "kind_of_order_is_decided_in_this_method": false, "net_moment_μB_per_formula_unit": 0.0, "formation_energy_with_spin_orbit_eV_per_atom": -0.692, "band_gap_with_spin_orbit_eV": 0.0, "states_at_fermi_level_with_spin_orbit_per_eV_per_atom": 0.62, "dimensions_of_bonding": 3, "is_polar": false, "nearest_neighbours_Å": {"Pd–Sn": 2.85, "Pu–Pu": 3.04}, "neighbours": {"Pu": "2 Pu at 3.04 Å, 6 Pd at 3.23 Å and 6 Sn at 3.23 Å", "Pd": "5 Sn (3 at 2.85 and 2 at 3.04 Å) and 6 Pu at 3.23 Å", "Sn": "5 Pd (3 at 2.85 and 2 at 3.04 Å) and 6 Pu at 3.23 Å"}, "lowest_mixture_of_other_formulas": [{"formula": "Pu2Pd2Sn", "space_group": "P4/mbm", "share_of_atoms": 0.694, "formation_energy_eV_per_atom": -0.721, "structure_is_from": "the Materials Project"}, {"formula": "Pu2Sn5", "space_group": "Cmmm", "share_of_atoms": 0.194, "formation_energy_eV_per_atom": -0.463, "structure_is_by_analogy": true}, {"formula": "PdSn", "space_group": "Pnma", "share_of_atoms": 0.111, "formation_energy_eV_per_atom": -0.503, "structure_is_from": "the Materials Project"}], "energy_above_that_mixture_meV_per_atom": -63}, "notes_on_the_results": {"notes": ["The formation energy is relative to distorted δ-Pu (not its usual form, antiferromagnetic in r²SCAN, unlike the real metal), fcc Pd (ferromagnetic in r²SCAN, unlike the real metal; the moments lower that metal by about 10 meV per Pd atom) and grey Sn.", "The crystal lies 40 meV per atom above another structure of this formula, one built by analogy with a form of CePdSn, in space group Pnma. That structure has a formation energy of −0.750 eV per atom and 22.9 Å³ per atom, and is listed with 12 atoms in its primitive cell. On its own mesh of k-points, that structure's gap is zero in r²SCAN.", "The magnetic order is undecided, since the lowest states are too close to rank with confidence.", "In its magnetic order, a distortion strains the crystal by up to 0.6%, which is averaged out in the structure that is given."]}, "run_times": {"relaxation_and_ground_state": ["The learned potential PET-OMat, first guess at the structure, which DFT may not use (6 atoms): 8 s on 4 vCPUs (AMD EPYC).", "r²SCAN single point, 10 runs (spin-polarised): from 30 s (6 atoms, 100 k-points) to 3.1 min (12 atoms, 144 k-points, light settings) on 4 vCPUs (Intel Xeon), summing to 15 min.", "r²SCAN single point (12 atoms, 400 k-points, spin-polarised): 71 s on 16 vCPUs (Intel Xeon).", "r²SCAN relaxation, 5 runs (spin-polarised): from 47 s (12 atoms, 144 k-points, 2 steps) to 7.0 min (12 atoms, 144 k-points, 14 steps) on 16 vCPUs, summing to 15 min.", "r²SCAN single point with band energies (12 atoms, 400 k-points, bands at 180 k-points, spin-polarised): 65 s on 16 vCPUs (AMD EPYC).", "r²SCAN single point with density of states (12 atoms, 90 k-points, 720-point k-mesh for the density of states, spin-polarised): 85 s on 16 vCPUs (Intel Xeon).", "r²SCAN+SOC single point with density of states (12 atoms, 90 k-points, 720-point k-mesh for the density of states): 16 min on 16 vCPUs (Intel Xeon).", "Together these used 10 vCPU-hours."]}}